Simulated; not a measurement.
{"material": "amorphous Ge₉In₇Te₇₂S₁₂", "nominal_atomic_percent": {"Ge": 9.0, "In": 7.0, "S": 12.0, "Te": 72.0}, "how_its_cells_were_made": "A learned potential (a NEP) cooled 6 melts of about 100 atoms (starting temperature 1200 K) at 0.7 K/ps, under 0.3 GPa, and another, PET-MAD, annealed them. VASP, in r²SCAN+rVV10 without spin, then relaxed each glass's atoms and volume at 0 K. The melts were cooled under a load, which was chosen to bring six trial glasses near their measured densities. So fast a quench leaves more disorder than a real glass has, and the composition may really crystallise or unmix.", "cell": "Number 3 of 6. One cell's values scatter about the glass's.", "atoms_in_the_cell": {"Ge": 9, "In": 6, "S": 12, "Te": 71}, "structure": {"method": "A learned potential's quench, last relaxed in r²SCAN+rVV10 by our DFT code.", "cubic_cell_side_angstrom": 14.96, "positions_angstrom": {"Ge": [[10.27, 3.63, 3.29], [12.33, 14.59, 8.49], [11.93, 5.38, 0.09], [12.06, 12.79, 12.06], [14.86, 7.51, 0.18], [0.36, 10.89, 2.14], [10.86, 12.44, 6.13], [12.05, 10.51, 3.34], [10.79, 4.57, 11.43]], "In": [[2.24, 6.42, 12.03], [8.73, 10.26, 4.38], [13.74, 7.99, 11.02], [0.05, 14.36, 11.67], [11.47, 1.46, 11.97], [14.37, 4.12, 12.76]], "S": [[0.02, 5.76, 10.95], [12.95, 3.46, 14.7], [9.75, 10.62, 6.62], [9.7, 3.08, 12.65], [13.06, 6.85, 1.35], [11.32, 12.59, 3.93], [13.17, 10.87, 1.43], [12.6, 3.36, 10.78], [10.39, 9.14, 2.88], [1.02, 5.72, 14.36], [13.84, 12.06, 11.05], [12.66, 12.63, 7.47]], "Te": [[3.16, 6.91, 9.12], [13.37, 1.11, 3.51], [5.05, 12.08, 2.47], [10.46, 14.23, 10.4], [11.41, 6.7, 12.85], [3.95, 0.7, 6.8], [7.21, 1.0, 12.01], [4.17, 4.37, 12.56], [5.61, 3.11, 8.82], [1.48, 3.95, 3.49], [1.23, 2.01, 12.77], [5.75, 4.85, 2.89], [1.69, 12.56, 7.73], [0.29, 8.68, 8.54], [6.26, 13.64, 13.2], [13.52, 9.61, 5.26], [1.41, 8.48, 2.06], [5.7, 11.1, 10.17], [12.81, 3.8, 3.96], [9.17, 12.31, 0.69], [7.07, 8.17, 5.15], [2.58, 9.16, 12.6], [3.56, 7.37, 5.25], [11.13, 1.33, 6.94], [12.9, 14.71, 13.71], [0.15, 11.83, 4.59], [1.89, 12.45, 0.76], [11.75, 8.95, 9.29], [5.44, 10.62, 14.88], [2.04, 10.47, 9.71], [9.34, 5.2, 9.4], [9.71, 1.12, 0.5], [1.42, 0.75, 5.78], [1.77, 4.55, 7.8], [4.97, 1.75, 3.68], [7.98, 9.8, 0.64], [12.69, 5.84, 7.71], [14.5, 0.73, 9.27], [3.08, 2.58, 10.52], [11.4, 6.63, 5.41], [14.46, 9.41, 13.36], [3.29, 14.26, 9.26], [7.06, 2.46, 5.42], [8.56, 11.01, 11.49], [10.77, 10.96, 13.34], [5.87, 0.44, 1.38], [9.5, 1.12, 3.21], [5.8, 12.28, 6.7], [6.91, 4.73, 11.06], [5.36, 6.52, 14.49], [5.05, 4.96, 5.64], [9.62, 5.15, 1.26], [5.89, 6.71, 9.13], [6.09, 7.66, 2.52], [6.02, 9.65, 7.68], [0.6, 1.29, 1.8], [14.11, 3.53, 6.79], [3.76, 14.65, 13.78], [3.15, 5.03, 1.64], [7.68, 12.66, 3.26], [7.31, 2.46, 0.15], [2.43, 12.9, 12.09], [9.17, 14.37, 6.54], [5.44, 9.12, 12.1], [3.39, 11.77, 5.48], [1.12, 6.14, 5.5], [7.02, 0.77, 9.23], [2.07, 14.32, 3.21], [9.08, 4.81, 5.28], [9.23, 8.51, 10.38], [7.84, 6.55, 13.29]]}}, "density": {"method": "The volume that VASP's r²SCAN+rVV10 gave after the learned potential's quench.", "known_error": "It was about 4% under the measured density in 32 chalcogenide glasses and films.", "g_per_cm3": 5.35}, "thermal_conductivity": {"method": "Calculated by the harmonic theory of Allen and Feldman, in r²SCAN+rVV10 without spin, by our plane-wave PAW DFT code. That relaxed the cell's atoms again at its volume, to 0.003 eV/Å, and found its force constants by perturbation theory, at 300 eV and Γ. They were interpolated to 4×4×4 wavevectors. The long-ranged forces of the Born charges are left out in this cell, where the filled and empty levels at that k-point, which may be a defect's, lie within 0.5 eV, and the levels there are smeared by 0.05 eV. A mode's diffusivity sums its couplings to the others by the heat flux, and we gave that sum's delta function a Gaussian's standard deviation of 0.3 meV, which is four spacings of the lower half of the modes. The modes have Bose–Einstein statistics, and the structure is frozen at every temperature. Anharmonicity, the long free paths of sound waves, any electrons' heat and a film's interfaces are left out.", "known_error": "It usually reads low, and it failed its check on changes. For about 35 chalcogenide glasses and films at room temperature, it gave a median of about 0.75 of the measured value, and 0.6 to 1.15 for eight in ten. Most bulk selenides read about 0.7, as did Ge₂Sb₂Te₅, the best-measured film, while one laboratory's films and two Te-rich glasses mostly read high. It followed the changes among bulk Ge–Ga–Se glasses, but among like tellurides it did worse than assuming none. Other temperatures are unchecked, and many such glasses soften or crystallise below 600 K.", "at_300_k_w_per_m_k": 0.132, "along_x_y_and_z_at_300_k_w_per_m_k": [0.145, 0.121, 0.131], "by_temperature_w_per_m_k": {"100 K": 0.125, "150 K": 0.129, "200 K": 0.131, "250 K": 0.132, "300 K": 0.132, "400 K": 0.133, "500 K": 0.133, "600 K": 0.133}}, "run_times": ["r²SCAN+rVV10 relaxation, perturbation theory and Allen–Feldman sums in our DFT code (98 atoms): 929 s on 16 vCPUs (AMD EPYC)."]}